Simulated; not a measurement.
{"formula": "LaIr2Sb2", "space_group": "P4/nmm", "property": "plasma frequency and Fermi velocity", "method": {"name": "r²SCAN", "program": "The DFT code and BoltzTraP2 26.3.1", "known_error": "In our tests on 28 metals, its plasma frequencies missed the measured ones by 13% in the median and were mostly too high, most of all in the magnets Fe and FeSn, at 1.7 and 2.6 times the measured."}, "notes": ["BoltzTraP2 interpolated the bands from 1507 irreducible k-points. The sums over the Fermi surface are at 300 K, without spin–orbit coupling. The plasma frequency is Drude's, unscreened. All electrons are taken to have one mean free path λ, which isn't calculated. Correlations that make electrons heavier are left out.", "These are the figures of the magnetic order that is given, and can change much with that order.", "The remaining notes are on the crystal's structure and ground state.", "The magnetic orders were compared without spin–orbit coupling, which is strong on Ir, and can change which is lowest.", "r²SCAN can give a metal moments that are too large, or that the real one lacks, and can choose the wrong order."], "caution": "The crystal's structure or ground state is in some doubt; see the notes after the results.", "structure": {"origin_choice": 2, "cell": {"a": 4.577, "c": 10.459}, "sites": [["La", "2c", 0.25, 0.25, 0.2467], ["Ir", "2a", 0.75, 0.25, 0], ["Ir", "2c", 0.25, 0.25, 0.6207], ["Sb", "2b", 0.75, 0.25, 0.5], ["Sb", "2c", 0.25, 0.25, 0.8684]], "relaxed_in": "r²SCAN", "starting_structure": "a calculated one, made by putting other elements into a structure from the Materials Project or the Crystallography Open Database and relaxing it with the learned potential PET-OMat"}, "values": {"plasma_frequency_eV": 3.66, "rms_fermi_velocity_1e5_m_per_s": 4.31, "resistivity_times_mean_free_path_1e-16_ohm_m2": 17.0, "lowest_plasma_frequency_eV": 2.74, "highest_plasma_frequency_eV": 4.04, "resistivity_times_mean_free_path_along_best_axis_1e-16_ohm_m2": 14.5, "resistivity_times_mean_free_path_along_worst_axis_1e-16_ohm_m2": 26.0, "spin_polarisation_of_current_percent": 14}, "ground_state": {"method": "r²SCAN", "program": "dft", "energy_above_hull_meV_per_atom": 21, "magnetic_order": "ferromagnetic", "kind_of_order_is_decided_in_this_method": false}, "notes_on_the_results": {"notes": ["The plasma frequency is 4.04 eV in the ab plane and 2.74 along c, with a root mean square of 3.66.", "The resistivity times λ is 14.5 × 10⁻¹⁶ Ω m² in the ab plane and 26.0 along c, with a harmonic mean of 17.0.", "The mean plasma frequency is 2.76 eV for the majority spin and 2.41 eV for the minority spin, which add in squares. In these sums the two spins have 0.33 and 0.27 states per eV and atom, with root-mean-square velocities of 4.38 and 4.23 × 10⁵ m/s. With one relaxation time, the current's spin polarisation is 14%, in favour of the majority spin.", "The remaining notes are on the crystal's structure and ground state.", "The magnetic order is undecided, since the lowest states are too close to rank with confidence."]}, "run_times": {"this_property": ["r²SCAN single point with band energies, 11 runs (10 atoms, 512 k-points, spin-polarised): from 16 s (bands at 42 k-points) to 50 s (bands at 320 k-points) on 16 vCPUs (AMD EPYC), summing to 7.2 min.", "BoltzTraP2, band interpolation and Boltzmann transport, 5 runs (10 atoms, 12 bands): from 6 s (42 irreducible k-points) to 24 s (1,507 irreducible k-points) on 4 vCPUs (AMD EPYC), summing to 52 s.", "Together these used 2.0 vCPU-hours."]}}